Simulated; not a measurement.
{"material": "BiAl₀.₂₅Y₀.₇₅O₃/BaSnO₃ on LaInO₃(001)", "family": "junctions of perovskite oxides", "design": {"substrate": "LaInO3", "face": "001", "first": "BiAl0.25Y0.75O3", "second": "BaSnO3"}, "junction": "BiAl₀.₂₅Y₀.₇₅O₃/BaSnO₃ on LaInO₃(001)", "structure": "perovskite", "substrate": "LaInO₃", "face": "(001)", "method": {"program": "dft", "version": "0.2.0 for most permittivities and relaxations of superlattices", "settings": "PAW at 520 eV. Each layer is relaxed in r²SCAN as a strained bulk crystal. Its band edges are those of a dielectric-dependent hybrid, which is PBE0 with its share of exact exchange set once to the inverse of the layer's electronic permittivity in r²SCAN. r²SCAN adds the shifts from a finer k-mesh and from spin–orbit coupling. The potentials at the atoms of an r²SCAN superlattice line up the two layers, whose middles are held while the interfaces relax, and the barriers are the mean of its two interfaces'."}, "check_against_measurements": {"summary": "The barrier for holes was compared with five measured junctions (Schafranek et al., 2011; Treske et al., 2015; Baniecki et al., 2017; Kim et al., 2019; Hoffmann et al., 2026), which are too few for a verdict. Two of the five are photoemission values that their authors think 0.3 and 0.4 eV too small, and two more junctions were left out since laboratories disagree. Its mean error was 0.58 eV in a value, more than the measured values' mean size of 0.34 eV, and 0.43 eV in a change between two junctions, which beats predicting no change (0.73 eV) only through one of the five. Two barriers calculated as 1.1 eV were measured as 0.16 and 0.30 eV, and one calculated as −0.54 eV as 0.15 eV. HSE06, which hadn't been chosen beforehand, did better on the same five, with 0.37 eV in a value and 0.16 eV in a change. The barrier for electrons did worse than predicting no change, with a mean error of 1.2 eV on six junctions, whose values were derived from valence offsets and gaps, or from tunnelling fits that their authors call underestimates (Kim et al., 2017 and 2019; Cho et al., 2021). Alloys and the gaps are unchecked.", "properties": {"barrier for holes": {"bar": "missed, with too few cases, an error in a change of 0.43 eV, against a bar of 0.35 and 0.73 for predicting no change, and an error in a value of 0.58 eV, against a bar of 0.17", "least_change_taken_as_resolved": "0.75 eV"}}, "failed": {"barrier for electrons": "an error in a change of 0.83 eV, against a bar of 0.13 and 0.27 for predicting no change"}}, "warnings": "An alloy is one small ordered cell, the interfaces are undoped, and the atoms don't vibrate. Whether a layer could be grown, or would relax its strain, separate or take another structure, is untested. Each bulk layer keeps a centre of inversion, so a ferroelectric is calculated unpolarised. The superlattice's free planes can polarise. In five junctions with a titanate, barring their moves in the plane changed the r²SCAN line-up by up to 0.05 eV. Relaxed in the DFT code's r²SCAN, eleven alloys' lattice constants lay from 0.1% below to 0.8% above the interpolated ones, so an alloy's strains can be out by that much. Two B cations in equal amounts are in rock-salt order, whose gap may be far from a random alloy's. The layers share an AO plane at one interface and a BO₂ plane at the other, and the barriers are the mean of the two. Those planes leave no charge even where the cations' valences differ, so any electron gas is left out.", "definitions": "The barrier for electrons is the second layer's conduction edge less the first's, and that for holes is the first's valence edge less the second's. Of the four methods, the last is the result, and the only one that the check against measurements speaks of. The substrate only sets the lattice in the plane. Strain is positive under tension, against a lattice that in an alloy is interpolated linearly between calculated ones.", "barriers_from_the_first_layer_into_the_second_eV": {"r²SCAN": {"electrons": -2.358, "holes": 0.739}, "HSE06": {"electrons": -2.401, "holes": 1.11}, "dielectric-dependent hybrid": {"electrons": -2.317, "holes": 1.302}, "that hybrid with spin–orbit coupling": {"electrons": -1.781, "holes": 1.275}}, "calculated_alignment": "staggered (type II)", "layers": [{"material": "BiAl₀.₂₅Y₀.₇₅O₃", "is_an_ordered_model_of_an_alloy": true, "strains_along_the_cell_vectors_in_the_plane_percent": [0.4, 0.4], "principal_strains_in_the_plane_percent": [0.4, 0.4], "strain_along_the_growth_percent": 0.06, "mean_bonds_A": {"Al–O": 2.005, "Y–O": 2.27}, "mean_B_O_B_angles_degrees": {"in the plane": 139.4, "across the plane": 137.8}, "electronic_permittivity_r2scan": 5.52, "share_of_exact_exchange": 0.181, "orbitals_of_the_edges_r2scan": {"valence": {"O 2p": 0.771, "Y 4d": 0.011, "Bi 6s": 0.195, "Bi 6p": 0.013}, "conduction": {"O 2s": 0.084, "O 2p": 0.195, "Al 3p": 0.019, "Y 5s": 0.008, "Y 4d": 0.082, "Bi 6s": 0.008, "Bi 6p": 0.6}}, "gap_eV": {"r²SCAN": 3.195, "HSE06": 3.814, "dielectric-dependent hybrid": 4.053, "that hybrid with spin–orbit coupling": 3.546}, "structure_before_relaxing_A": {"symbols": ["O", "O", "O", "O", "O", "O", "O", "O", "O", "O", "O", "O", "Al", "Y", "Y", "Y", "Bi", "Bi", "Bi", "Bi"], "cell": [[5.839, 0.0, 0.0], [0.0, 5.839, 0.0], [0.0, 0.0, 8.205546]], "positions": [[1.313775, 1.605725, -0.20514], [4.233275, 1.313775, 0.20514], [1.605725, 4.525225, -0.20514], [4.525225, 4.233275, 0.20514], [0.291948, 0.0, 2.051386], [2.627552, 2.9195, 2.051386], [1.313775, 1.605725, 4.307913], [4.233275, 1.313775, 3.897632], [1.605725, 4.525225, 4.307913], [4.525225, 4.233275, 3.897632], [-0.291948, 0.0, 6.154159], [3.211448, 2.9195, 6.154159], [0.0, 0.0, 0.0], [2.9195, 2.9195, 0.0], [0.0, 0.0, 4.102773], [2.9195, 2.9195, 4.102773], [2.9195, 0.0, 2.051386], [0.0, 2.9195, 2.051386], [2.9195, 0.0, 6.154159], [0.0, 2.9195, 6.154159]]}, "structure_after_relaxing_A": {"symbols": ["O", "O", "O", "O", "O", "O", "O", "O", "O", "O", "O", "O", "Al", "Y", "Y", "Y", "Bi", "Bi", "Bi", "Bi"], "cell": [[5.839, 0.0, 0.0], [0.0, 5.839, 0.0], [-0.072203, -0.049541, 8.230016]], "positions": [[0.864555, 1.639643, 7.821766], [4.132576, 1.031391, 0.469431], [1.634221, 4.758067, 7.760585], [4.902242, 4.149815, 0.40825], [0.690505, 0.196568, 1.860059], [2.084624, 3.125176, 2.034052], [0.983944, 1.842862, 4.714172], [3.873377, 0.992828, 3.536554], [1.893419, 4.796631, 4.693462], [4.782853, 3.946597, 3.515844], [5.076292, -0.246109, 6.369958], [3.682173, 2.664283, 6.195964], [0.0, 0.0, 0.0], [2.9195, 2.9195, -0.0], [-0.036102, -0.024771, 4.115008], [2.883398, 2.894729, 4.115008], [2.948546, -0.191275, 1.954227], [-0.066046, 2.702673, 1.926575], [2.81825, 0.141733, 6.275789], [-0.006157, 3.086786, 6.303441]]}}, {"material": "BaSnO₃", "is_an_ordered_model_of_an_alloy": false, "strains_along_the_cell_vectors_in_the_plane_percent": [-0.05, -0.05], "principal_strains_in_the_plane_percent": [-0.05, -0.05], "strain_along_the_growth_percent": 0.04, "mean_bonds_A": {"Sn–O": 2.065}, "mean_B_O_B_angles_degrees": {"in the plane": 180.0, "across the plane": 180.0}, "electronic_permittivity_r2scan": 4.34, "share_of_exact_exchange": 0.23, "orbitals_of_the_edges_r2scan": {"valence": {"O 2p": 1.0}, "conduction": {"O 2s": 0.264, "Sn 5s": 0.685, "Ba 5s": 0.006, "Ba 6s": 0.045}}, "gap_eV": {"r²SCAN": 1.575, "HSE06": 2.523, "dielectric-dependent hybrid": 3.039, "that hybrid with spin–orbit coupling": 3.041}, "structure_before_relaxing_A": {"symbols": ["O", "O", "O", "O", "O", "O", "O", "O", "O", "O", "O", "O", "Sn", "Sn", "Sn", "Sn", "Ba", "Ba", "Ba", "Ba"], "cell": [[5.839, 0.0, 0.0], [0.0, 5.839, 0.0], [0.0, 0.0, 8.264547]], "positions": [[1.313775, 1.605725, -0.20661], [4.233275, 1.313775, 0.20661], [1.605725, 4.525225, -0.20661], [4.525225, 4.233275, 0.20661], [0.291956, 0.0, 2.066137], [2.627544, 2.9195, 2.066137], [1.313775, 1.605725, 4.338883], [4.233275, 1.313775, 3.925664], [1.605725, 4.525225, 4.338883], [4.525225, 4.233275, 3.925664], [-0.291956, 0.0, 6.19841], [3.211456, 2.9195, 6.19841], [0.0, 0.0, 0.0], [2.9195, 2.9195, 0.0], [0.0, 0.0, 4.132273], [2.9195, 2.9195, 4.132273], [2.9195, 0.0, 2.066137], [0.0, 2.9195, 2.066137], [2.9195, 0.0, 6.19841], [0.0, 2.9195, 6.19841]]}, "structure_after_relaxing_A": {"symbols": ["O", "O", "O", "O", "O", "O", "O", "O", "O", "O", "O", "O", "Sn", "Sn", "Sn", "Sn", "Ba", "Ba", "Ba", "Ba"], "cell": [[5.839, 0.0, 0.0], [0.0, 5.839, 0.0], [0.0, 0.0, 8.265329]], "positions": [[1.459652, 1.459861, 8.26521], [4.379152, 1.459639, 0.000119], [1.459848, 4.379361, 8.26521], [4.379348, 4.379139, 0.000119], [0.000315, 0.000118, 2.066332], [2.919185, 2.919618, 2.066332], [1.459652, 1.459861, 4.132784], [4.379152, 1.459639, 4.132545], [1.459848, 4.379361, 4.132784], [4.379348, 4.379139, 4.132545], [5.838685, -0.000118, 6.198997], [2.919815, 2.919382, 6.198997], [-0.0, 0.0, -0.0], [2.9195, 2.9195, -0.0], [0.0, 0.0, 4.132664], [2.9195, 2.9195, 4.132664], [2.919595, 0.000166, 2.066332], [-9.5e-05, 2.919666, 2.066332], [2.919405, -0.000166, 6.198997], [9.5e-05, 2.919334, 6.198997]]}}], "superlattice": {"thicknesses_A": {"BaSnO₃": 22.7, "BiAl₀.₂₅Y₀.₇₅O₃": 26.7}, "atoms_held": [1, 3, 6, 8, 11, 14, 17, 20, 23, 26, 29, 31, 34, 36, 39, 42, 45, 48, 51, 53, 56, 59, 63, 66, 70, 73, 76, 79, 82, 85, 89, 92, 95, 98, 102, 105, 108, 111, 115, 118], "structure_before_relaxing_A": {"symbols": ["O", "O", "O", "O", "O", "O", "O", "O", "O", "O", "O", "O", "O", "O", "O", "O", "O", "O", "O", "O", "O", "O", "O", "O", "O", "O", "O", "O", "O", "O", "O", "O", "O", "Sn", "Sn", "Sn", "Sn", "Sn", "Sn", "Sn", "Sn", "Sn", "Sn", "Sn", "Ba", "Ba", "Ba", "Ba", "Ba", "Ba", "Ba", "Ba", "Ba", "Ba", "Ba", "O", "O", "O", "O", "O", "O", "O", "O", "O", "O", "O", "O", "O", "O", "O", "O", "O", "O", "O", "O", "O", "O", "O", "O", "O", "O", "O", "O", "O", "O", "O", "O", "O", "O", "O", "O", "O", "O", "O", "Al", "Al", "Al", "Y", "Y", "Y", "Y", "Y", "Y", "Y", "Y", "Y", "Y", "Bi", "Bi", "Bi", "Bi", "Bi", "Bi", "Bi", "Bi", "Bi", "Bi", "Bi", "Bi", "Bi"], "cell": [[5.839, 0.0, 0.0], [0.0, 5.839, 0.0], [-0.23466, -0.161008, 49.477207]], "positions": [[1.224992, 1.298853, 49.477088], [1.459652, 1.459861, 8.26521], [1.459652, 1.459861, 16.530539], [4.379152, 1.459639, 8.265448], [4.379152, 1.459639, 16.530777], [1.225188, 4.218353, 49.477088], [1.459848, 4.379361, 8.26521], [1.459848, 4.379361, 16.530539], [4.379348, 4.379139, 8.265448], [4.379348, 4.379139, 16.530777], [0.000315, 0.000118, 2.066332], [0.000315, 0.000118, 10.331661], [0.000315, 0.000118, 18.59699], [2.919185, 2.919618, 2.066332], [2.919185, 2.919618, 10.331661], [2.919185, 2.919618, 18.59699], [1.459652, 1.459861, 4.132784], [1.459652, 1.459861, 12.398113], [1.459652, 1.459861, 20.663442], [4.379152, 1.459639, 4.132545], [4.379152, 1.459639, 12.397874], [4.379152, 1.459639, 20.663203], [1.459848, 4.379361, 4.132784], [1.459848, 4.379361, 12.398113], [1.459848, 4.379361, 20.663442], [4.379348, 4.379139, 4.132545], [4.379348, 4.379139, 12.397874], [4.379348, 4.379139, 20.663203], [-0.000315, -0.000118, 6.198997], [-0.000315, -0.000118, 14.464326], [2.919815, 2.919382, 6.198997], [2.919815, 2.919382, 14.464326], [2.919815, 2.919382, 22.729655], [0.0, 0.0, 0.0], [0.0, 0.0, 8.265329], [0.0, 0.0, 16.530658], [2.9195, 2.9195, 8.265329], [2.9195, 2.9195, 16.530658], [0.0, 0.0, 4.132664], [0.0, 0.0, 12.397993], [0.0, 0.0, 20.663322], [2.9195, 2.9195, 4.132664], [2.9195, 2.9195, 12.397993], [2.9195, 2.9195, 20.663322], [2.919595, 0.000166, 2.066332], [2.919595, 0.000166, 10.331661], [2.919595, 0.000166, 18.59699], [-9.5e-05, 2.919666, 2.066332], [-9.5e-05, 2.919666, 10.331661], [-9.5e-05, 2.919666, 18.59699], [2.919405, -0.000166, 6.198997], [2.919405, -0.000166, 14.464326], [9.5e-05, 2.919334, 6.198997], [9.5e-05, 2.919334, 14.464326], [9.5e-05, 2.919334, 22.729655], [0.918707, 1.676799, 24.378909], [0.846504, 1.627258, 32.608925], [0.774301, 1.577717, 40.838941], [4.114525, 1.019006, 25.25659], [4.042322, 0.969465, 33.486606], [3.970119, 0.919924, 41.716622], [4.132576, 1.031391, 0.469431], [1.688373, 4.795223, 24.317728], [1.61617, 4.745682, 32.547744], [1.543967, 4.696141, 40.77776], [4.884191, 4.13743, 25.195409], [4.811988, 4.087889, 33.425425], [4.739785, 4.038348, 41.655441], [4.902242, 4.149815, 0.40825], [0.672454, 0.184183, 26.647218], [0.600251, 0.134642, 34.877234], [0.528048, 0.085101, 43.10725], [2.066573, 3.112791, 26.821211], [1.99437, 3.06325, 35.051227], [1.922167, 3.013709, 43.281243], [0.965893, 1.830477, 29.501331], [0.89369, 1.780936, 37.731347], [0.821487, 1.731395, 45.961363], [3.855326, 0.980443, 28.323713], [3.783123, 0.930902, 36.553729], [3.71092, 0.881361, 44.783745], [1.875368, 4.784246, 29.480621], [1.803165, 4.734705, 37.710637], [1.730962, 4.685164, 45.940653], [4.764802, 3.934212, 28.303003], [4.692599, 3.884671, 36.533019], [4.620396, 3.83513, 44.763035], [5.130444, 5.630047, 22.927101], [5.058241, 5.580506, 31.157117], [4.986038, 5.530965, 39.387133], [4.913835, 5.481424, 47.617149], [3.664122, 2.651898, 30.983123], [3.591919, 2.602357, 39.213139], [3.519716, 2.552816, 47.443155], [-0.018051, -0.012385, 24.787159], [-0.090254, -0.061926, 33.017175], [-0.162457, -0.111467, 41.247191], [2.901449, 2.907115, 24.787159], [2.829246, 2.857574, 33.017175], [2.757043, 2.808033, 41.247191], [2.9195, 2.9195, -0.0], [-0.054153, -0.037156, 28.902167], [-0.126356, -0.086697, 37.132183], [-0.198559, -0.136238, 45.362199], [2.865347, 2.882344, 28.902167], [2.793144, 2.832803, 37.132183], [2.720941, 2.783262, 45.362199], [2.930495, 5.63534, 26.741386], [2.858292, 5.585799, 34.971402], [2.786089, 5.536258, 43.201418], [-0.084097, 2.690288, 26.713734], [-0.1563, 2.640747, 34.94375], [5.610497, 2.591206, 43.173766], [2.872402, 0.178889, 22.832932], [2.800199, 0.129348, 31.062948], [2.727996, 0.079807, 39.292964], [2.655793, 0.030266, 47.52298], [-0.024208, 3.074401, 31.0906], [-0.096411, 3.02486, 39.320616], [-0.168614, 2.975319, 47.550632]]}, "structure_after_relaxing_A": {"symbols": ["O", "O", "O", "O", "O", "O", "O", "O", "O", "O", "O", "O", "O", "O", "O", "O", "O", "O", "O", "O", "O", "O", "O", "O", "O", "O", "O", "O", "O", "O", "O", "O", "O", "Sn", "Sn", "Sn", "Sn", "Sn", "Sn", "Sn", "Sn", "Sn", "Sn", "Sn", "Ba", "Ba", "Ba", "Ba", "Ba", "Ba", "Ba", "Ba", "Ba", "Ba", "Ba", "O", "O", "O", "O", "O", "O", "O", "O", "O", "O", "O", "O", "O", "O", "O", "O", "O", "O", "O", "O", "O", "O", "O", "O", "O", "O", "O", "O", "O", "O", "O", "O", "O", "O", "O", "O", "O", "O", "O", "Al", "Al", "Al", "Y", "Y", "Y", "Y", "Y", "Y", "Y", "Y", "Y", "Y", "Bi", "Bi", "Bi", "Bi", "Bi", "Bi", "Bi", "Bi", "Bi", "Bi", "Bi", "Bi", "Bi"], "cell": [[5.839, 0.0, 0.0], [0.0, 5.839, 0.0], [-0.23466, -0.161008, 49.477207]], "positions": [[0.770082, 1.598687, 49.076651], [1.459652, 1.459861, 8.26521], [1.479131, 1.4425, 16.512752], [4.379152, 1.459639, 8.265448], [4.397514, 1.457524, 16.552715], [1.459991, 4.664354, 49.07958], [1.459848, 4.379361, 8.26521], [1.461223, 4.357892, 16.509848], [4.379348, 4.379139, 8.265448], [4.382505, 4.375517, 16.545705], [0.184966, 0.040929, 2.067325], [0.000315, 0.000118, 10.331661], [0.076221, -0.024853, 18.601289], [2.768783, 2.935314, 2.158019], [2.919185, 2.919618, 10.331661], [2.888037, 2.908196, 18.589361], [1.487605, 1.414423, 4.253527], [1.459652, 1.459861, 12.398113], [1.436461, 1.480639, 20.704949], [4.399673, 1.461539, 4.117161], [4.379152, 1.459639, 12.397874], [4.358921, 1.371266, 20.604944], [1.420652, 4.343093, 4.248077], [1.459848, 4.379361, 12.398113], [1.504687, 4.373908, 20.748991], [4.369813, 4.390589, 4.111681], [4.379348, 4.379139, 12.397874], [4.453103, 4.31257, 20.593173], [-0.046944, -0.003349, 6.219396], [-0.000315, -0.000118, 14.464326], [2.965799, 2.919642, 6.217653], [2.919815, 2.919382, 14.464326], [3.140729, 2.654247, 22.654524], [-0.084248, 0.030403, -0.044824], [0.0, -0.0, 8.265329], [0.015639, -0.011258, 16.535321], [2.9195, 2.9195, 8.265329], [2.926587, 2.909936, 16.523718], [0.013169, -0.00954, 4.158113], [-0.0, -0.0, 12.397993], [0.040155, -0.020677, 20.681333], [2.905988, 2.909645, 4.176942], [2.9195, 2.9195, 12.397993], [2.956652, 2.912674, 20.630919], [2.915567, -0.030872, 2.200512], [2.919595, 0.000166, 10.331661], [2.940758, -0.019672, 18.618296], [-0.005576, 2.877725, 2.188945], [-9.5e-05, 2.919666, 10.331661], [0.019888, 2.898043, 18.583277], [2.923849, -0.006007, 6.232155], [2.919405, -0.000166, 14.464326], [-0.004241, 2.913861, 6.230791], [9.5e-05, 2.919334, 14.464326], [0.097311, 2.991882, 22.676427], [1.186474, 1.631255, 24.640247], [0.846504, 1.627258, 32.608925], [0.775459, 1.574549, 40.811683], [4.22469, 1.043478, 24.823856], [4.042322, 0.969465, 33.486606], [3.95793, 0.916358, 41.681684], [4.053625, 1.079296, 0.192557], [1.790695, 4.860329, 24.39464], [1.61617, 4.745682, 32.547744], [1.53639, 4.688242, 40.750293], [4.95075, 4.208608, 25.078336], [4.811988, 4.087889, 33.425425], [4.732879, 4.036576, 41.630969], [4.798008, 4.101922, 0.16013], [0.612704, 0.122054, 26.709945], [0.600251, 0.134642, 34.877234], [0.53086, 0.079791, 43.040608], [2.060559, 3.366898, 26.855104], [1.99437, 3.06325, 35.051227], [1.89117, 3.013638, 43.241103], [0.958023, 1.850701, 29.49504], [0.89369, 1.780936, 37.731347], [0.846191, 1.714311, 45.956272], [3.78236, 1.00979, 28.269834], [3.783123, 0.930902, 36.553729], [3.702153, 0.901165, 44.717065], [1.814221, 4.79476, 29.502048], [1.803165, 4.734705, 37.710637], [1.709004, 4.688689, 45.894195], [4.744232, 3.957148, 28.243587], [4.692599, 3.884671, 36.533019], [4.623229, 3.835403, 44.71584], [5.522534, 5.842873, 22.787936], [5.037223, 5.584747, 31.153947], [4.986038, 5.530965, 39.387133], [4.882267, 5.489893, 47.387027], [3.665069, 2.686639, 30.978951], [3.591919, 2.602357, 39.213139], [3.51091, 2.489657, 47.351314], [0.201215, 0.021845, 24.765078], [-0.090254, -0.061926, 33.017175], [-0.158867, -0.111489, 41.212421], [2.901713, 2.990706, 24.800221], [2.829246, 2.857574, 33.017175], [2.742981, 2.808015, 41.226086], [2.959462, 2.96947, -0.016425], [-0.132833, 0.012937, 28.899375], [-0.126356, -0.086697, 37.132183], [-0.172022, -0.119563, 45.245447], [2.866224, 2.910105, 28.92084], [2.793144, 2.832803, 37.132183], [2.698819, 2.813535, 45.30739], [2.786514, 5.666329, 26.644787], [2.858292, 5.585799, 34.971402], [2.79338, 5.539793, 43.162058], [-0.054089, 2.833301, 26.637039], [-0.1563, 2.640747, 34.94375], [5.587684, 2.598016, 43.132907], [3.292809, 0.340668, 22.894504], [2.749571, 0.139912, 31.057147], [2.727996, 0.079807, 39.292964], [2.665528, 0.121403, 47.468605], [-0.019196, 3.101765, 31.091609], [-0.096411, 3.02486, 39.320616], [-0.208826, 2.994877, 47.492456]]}}, "run_times": ["r²SCAN relaxation of a strained layer in the DFT code, 4 runs (20 atoms): 45 to 178 s each on 16 vCPUs (Intel Xeon).", "r²SCAN bands and permittivity of a strained layer in the DFT code, 2 runs (20 atoms): 116 to 182 s each on 16 vCPUs (Intel Xeon).", "r²SCAN, HSE06, dielectric-dependent hybrid and spin–orbit levels of a strained layer in the DFT code, 2 runs (20 atoms): 182 to 223 s each on 16 vCPUs (Intel Xeon).", "r²SCAN relaxation of the superlattice (120 atoms): 236 s on 16 vCPUs (AMD EPYC)."]}